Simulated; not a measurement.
{"formula": "PtSe", "space_group": "P4_2/m", "property": "electronic permittivity and Born charges", "method": {"name": "HSE06 perturbation theory, with the ions held, on the structure from r²SCAN", "program": "dft", "known_error": "In our tests of HSE06 on 19 crystals without moments, the electronic permittivity was typically 2% from the measured one, and at worst 35% too low."}, "notes": ["The structure's stability wasn't tested in HSE06.", "The values leave out spin–orbit coupling."], "caution": "Some of these results are doubtful; see the notes after them.", "structure": {"cell": {"a": 6.761, "c": 6.948}, "sites": [["Pt", "2c", 0, 0.5, 0], ["Pt", "2e", 0, 0, 0.25], ["Pt", "4j", 0.4707, 0.2573, 0], ["Se", "8k", 0.194, 0.3072, 0.2274]], "relaxed_in": "r²SCAN", "starting_structure": "a calculated one from the Open Quantum Materials Database"}, "values": {"electronic_permittivity": null, "refractive_index": null, "principal_refractive_indices": null, "birefringence": null, "reflectance_below_the_gap": null, "electronic_polarisability_Å3_per_formula_unit": null, "electronic_permittivity_tensor": null, "born_charges_e": null}, "ground_state": {"method": "r²SCAN", "program": "dft", "energy_above_hull_meV_per_atom": 17, "magnetic_order": "none"}, "notes_on_the_results": {"notes": ["The numbers that follow are only as calculated, and are too unsure to count as results. The response to a field didn't converge with the k-points of our usual mesh, and no finer one was run.", "Electronic permittivity ε∞, with the ions held: 13.33 in the plane of a and b and 13.98 along c, with a mean of 13.55. Well below the gap and above the vibrations, the mean gives a refractive index of 3.681, and the birefringence is 0.088, with the higher index for a field along c.", "Born charges in e, as means over directions: Pt1 −0.65 (principal values −2.04, −0.68 and +0.76), Pt2 −0.90 (principal values −2.44, −0.13 and −0.13), Pt3 −0.79 (principal values −2.04, −0.29 and −0.03), Se +0.78 (principal values +0.32, +0.92 and +1.10).", "Where the gap without exact exchange is narrow or closed, as it is here, HSE06's electronic permittivity can be far off.", "The remaining notes are on the crystal's structure and ground state.", "The ground state's band edges weren't searched for again with spin–orbit coupling, so its gap with that may be too wide.", "In r²SCAN, a gap as narrow as this crystal's is often half the real one, or less."]}, "run_times": {"this_property": ["HSE06 single point (16 atoms, 36 k-points): 46 s on 16 vCPUs (Intel Xeon).", "HSE06 DFPT permittivity and Born charges with their ground state (16 atoms, 36 k-points): 31 min on 32 vCPUs (Intel Xeon).", "Together these used 17 vCPU-hours."]}}